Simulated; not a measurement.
{"formula": "Ca4Ti4O11", "space_group": "P1", "property": "magnetic ground state among collinear orders", "method": {"name": "r²SCAN", "program": "dft", "known_error": "On oxides and halides that come out as metals without a U in our tests, it told rightly whether a magnet has a net moment or is an antiferromagnet in 25 of 44, and gave moments to 32 of 38 that have no magnetic order. Its competing phases and elements may have used any of our builds. Put on one zero, their energies agreed within 0.13 meV per atom in nine of ten, but about one magnetic run in fifty ended in another state."}, "notes": ["The moments are spins alone, and a site's is that within a sphere whose radius is about 0.4 of its atom's shortest bond.", "A label such as Ti1 counts that element's sites, in the structure's order.", "The polarisation is averaged over about 0.1 eV.", "Without a U, r²SCAN can turn an insulating oxide or halide with moments into a metal.", "r²SCAN can give a metal moments that are too large, or that the real one lacks, and can choose the wrong order."], "caution": "Some of these results are doubtful; see the notes after them.", "values": {"magnetic_order": "ferromagnetic", "kind_of_order_is_decided_in_this_method": true, "net_moment_μB_per_formula_unit": 1.98, "magnetisation_T": 0.1, "site_moments_μB": {"Ti1": 0.18, "Ti2": 0.17, "Ti3": 0.28, "Ti4": 0.3}, "spin_polarisation_at_fermi_level_percent": 75, "list_of_orders": [{"order": "parallel spins", "energy_meV_per_magnetic_atom": 0}, {"order": "no moments", "energy_meV_per_magnetic_atom": 31}]}, "structure": {"cell": {"a": 5.387, "b": 5.472, "c": 7.652, "alpha": 89.98, "beta": 89.75, "gamma": 90.18}, "sites": [["Ca", "1a", 0, 0, 0], ["Ca", "1a", 0.0021, 0.0762, 0.4858], ["Ca", "1a", 0.5005, 0.5905, 0.484], ["Ca", "1a", 0.5144, 0.4963, 0.0123], ["Ti", "1a", 0.008, 0.539, 0.2442], ["Ti", "1a", 0.5025, 0.0435, 0.2461], ["Ti", "1a", 0.5128, 0.0232, 0.7502], ["Ti", "1a", 0.9872, 0.5487, 0.7471], ["O", "1a", 0.0828, 0.5545, 0.9921], ["O", "1a", 0.2075, 0.8318, 0.7051], ["O", "1a", 0.2145, 0.8316, 0.2813], ["O", "1a", 0.3001, 0.3348, 0.2855], ["O", "1a", 0.4246, 0.0689, 0.9927], ["O", "1a", 0.5699, 0.0299, 0.4992], ["O", "1a", 0.6983, 0.7375, 0.7893], ["O", "1a", 0.7149, 0.7524, 0.2127], ["O", "1a", 0.7966, 0.2444, 0.7829], ["O", "1a", 0.7976, 0.2504, 0.2073], ["O", "1a", 0.9389, 0.5162, 0.4986]], "relaxed_in": "r²SCAN", "starting_structure": "a calculated one from the Open Quantum Materials Database"}, "ground_state": {"method": "r²SCAN", "program": "dft", "energy_above_hull_meV_per_atom": 56}, "notes_on_the_results": {"notes": ["By their coarse meshes of k-points, the list's energies can be several meV off.", "In r²SCAN+U the crystal comes out antiferromagnetic instead.", "The pairs that O bridges at over 140° are Ti–O–Ti at 3.65 to 3.88 Å (150 to 160°).", "This is the lowest state found from nine collinear starts. The list's distances and energies, per Ti, are from rougher runs with fewer k-points, on the structure relaxed from parallel spins. With the two compared states relaxed and with the full k-points, the best other state lies 20 meV per Ti higher.", "The minority spin has a gap of 3.32 eV, with the Fermi level within 0.05 eV of its upper edge."]}}